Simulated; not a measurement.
{"formula": "Ru2HfAl", "space_group": "P4/mmm", "property": "electric field gradients and quadrupole couplings", "method": {"name": "r²SCAN", "program": "dft", "known_error": "In our tests on 74 crystals, 83 quadrupole couplings of various elements lay typically 10% from the measured ones, and within 25% four times in five, though small ones can be far off."}, "notes": ["The gradients are for atoms at rest. Vzz is the tensor's principal value of largest size. A coupling is the size of eQVzz/h, for the isotope's tabulated quadrupole moment Q (Stone, IAEA, INDC(NDS)-0833, 2021).", "Spin–orbit coupling is left out, which can move the gradients at and beside Hf. In our tests it moved some heavy elements' by next to nothing, and Bi's in Bi₂Se₃ by over half."], "caution": "Some of these results are doubtful; see the notes after them.", "structure": {"cell": {"a": 4.365, "c": 3.167}, "sites": [["Ru", "2e", 0, 0.5, 0.5], ["Hf", "1a", 0, 0, 0], ["Al", "1c", 0.5, 0.5, 0]], "relaxed_in": "r²SCAN", "starting_structure": "a calculated one from the Alexandria database"}, "values": {"sites": {"Ru": {"Vzz_1e21_V_per_m2": -5.68, "asymmetry": 0.02, "isotope": "101Ru", "quadrupole_coupling_size_MHz": 63.2, "highest_NQR_line_MHz": 19.0}, "Hf": {"Vzz_1e21_V_per_m2": 2.57, "asymmetry": 0.0, "isotope": "177Hf", "quadrupole_coupling_size_MHz": 210, "highest_NQR_line_MHz": 45.0}, "Al": {"Vzz_1e21_V_per_m2": 0.95, "asymmetry": 0.0, "Vzz_axis": "along c", "isotope": "27Al", "quadrupole_coupling_size_MHz": 3.38, "highest_NQR_line_MHz": 1.01}}}, "ground_state": {"method": "r²SCAN", "program": "dft", "energy_above_hull_meV_per_atom": 4, "magnetic_order": "none"}, "notes_on_the_results": {"notes": ["By Löwdin's projections, Al's p orbital along the axis of Vzz holds 0.70 electrons, and the two across it 0.80 each on average. These counts move charge from anions to cations, so they compare only between sites with like neighbours, and to about 0.03 electron. In our tests an imbalance of under 0.2 electron followed the gradient poorly.", "At Ru and Hf, a coarser mesh of k-points may change the gradient by up to a quarter, or by 0.04 × 10²¹ V/m² where it is small."]}, "run_times": {"this_property": ["r²SCAN single point with electric field gradients (4 atoms, 16,200 k-points): 14 s on 16 vCPUs (AMD EPYC).", "r²SCAN single point with electric field gradients (4 atoms, 6,084 k-points): 24 s on 4 vCPUs (AMD EPYC).", "r²SCAN single point (4 atoms, 3,388 k-points): 22 s on 4 vCPUs (AMD EPYC).", "Together these used 6.8 vCPU-minutes."]}}